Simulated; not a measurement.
{"formula": "Ag6PtF12", "space_group": "R-3", "property": "electric field gradients and quadrupole couplings", "method": {"name": "r²SCAN", "program": "dft", "known_error": "In our tests on 74 crystals, none a known magnet or with a U, 83 quadrupole couplings lay typically 10% from the measured ones, but small ones can be far off, and in four salts with nearly degenerate d orbitals Fe's Mössbauer splittings were mostly 1.6 to 3 times too large."}, "notes": ["The gradients are for atoms at rest. Vzz is the tensor's principal value of largest size. A site's number counts its element's sites in the structure's order.", "Spin–orbit coupling is left out, which can move the gradients at and beside Pt. In our tests it moved some heavy elements' by next to nothing, and Bi's in Bi₂Se₃ by over half.", "The gradients are those of the magnetic state, whose order, uneven filling of the orbitals or slight distortion can give a site a gradient or an asymmetry that the structure's symmetry forbids. Where it makes a site's atoms differ, the largest is given.", "The remaining notes are on the crystal's structure and ground state.", "Without a U, r²SCAN can turn an insulating oxide or halide with moments into a metal.", "r²SCAN can give a metal moments that are too large, or that the real one lacks, and can choose the wrong order."], "caution": "Some of these results are doubtful; see the notes after them.", "structure": {"cell": {"a": 10.058, "c": 9.688}, "sites": [["Ag", "18f", 0.0394, 0.2494, 0.6482], ["Pt", "3a", 0, 0, 0], ["F", "18f", 0.0198, 0.229, 0.3965], ["F", "18f", 0.0599, 0.1839, 0.8898]], "relaxed_in": "r²SCAN", "starting_structure": "a calculated one from the Alexandria database"}, "values": {"sites": {"Ag": {"Vzz_1e21_V_per_m2": 2.31, "asymmetry": 0.12, "Vzz_axis": "at right angles to c"}, "Pt": {"Vzz_1e21_V_per_m2": null}, "F1": {"Vzz_1e21_V_per_m2": 6.18, "asymmetry": 0.53}, "F2": {"Vzz_1e21_V_per_m2": 20.2, "asymmetry": 0.1}}}, "ground_state": {"method": "r²SCAN", "program": "dft", "energy_above_hull_meV_per_atom": 0, "magnetic_order": "ferromagnetic"}, "notes_on_the_results": {"notes": ["In 10²¹ V/m², Vzz comes out as −2.72 (asymmetry 0.00) at Pt. That isn't given as a value, since it's what is left of large parts that cancel, on which our codes have disagreed.", "Among the atoms of Ag, Vzz lies along 3 different directions.", "By Löwdin's projections, Ag's d orbitals hold 9.73 electrons, and dxy + dx²−y² − (dxz + dyz)/2 − dz² is +0.01, with z along the axis of Vzz. These counts move charge from anions to cations, so they compare only between sites with like neighbours, and to about 0.03 electron. A positive imbalance makes Vzz more positive, but uneven p orbitals, which aren't counted, often outweigh it.", "At F1 and F2, a coarser mesh of k-points may change the gradient by up to a quarter, or by 0.04 × 10²¹ V/m² where it is small.", "The remaining notes are on the crystal's structure and ground state.", "The ground state's Fermi level lies about 0.3 eV below a gap of about 1.5 eV, with 2 holes between them for every 19 atoms."]}, "run_times": {"this_property": ["r²SCAN single point with electric field gradients, 2 runs (19 atoms, spin-polarised): 42 s (320 k-points) and 92 s (800 k-points) on 16 vCPUs (AMD EPYC).", "r²SCAN single point (19 atoms, 324 k-points, spin-polarised): 55 s on 16 vCPUs (AMD EPYC).", "Together these used 50 vCPU-minutes."]}}